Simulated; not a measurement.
{"material": "amorphous SiO₂/largely crystalline HfO₂ with an oxide layer of La, at 10.9×10¹⁴ cations/cm²", "family": "thinner and thicker dipole layers between amorphous silica and largely crystalline hafnia", "design": {"dopant": "La", "codopant": null, "share": 50, "cations": 12}, "added_cations_1e14_per_cm2": {"La": 10.88}, "method": "Learned potentials made this structure. NEP89 quenched the two films, and PET-MAD relaxed them, and then, with every mass set to 25 u, melted the middle of the stack at 5000 K, held it at 3200 K for 4.5 ps, cooled it to 1400 K in 9 ps and then to 100 K, and relaxed it. r²SCAN at 500 eV (PAW, Γ point, dipole correction) then relaxed it for up to 12 steps, towards 0.12 eV/Å. Atoms tagged 0 stayed where the potentials put them, and those tagged 2 moved as one body. The undoped stacks' and crystalline oxides' values were calculated beforehand in the DFT code, with the same PAW files. A threshold shift is the vacuum step of a blank, which is the same stack with a layer of HfO₂, less this stack's. The blank's layer has as many cations as this one. What HSE06 adds to the blank is taken from a blank with eight. No cell was tested for whether bonds still join the silica to the hafnia.", "check_against_measurements": "At this dose the method failed its check. With La, Al and Y, mean shifts from the blank were 0.37 V off, where predicting no shift gives 0.29, though the three came out in the measured order. From the stack with no layer, which wasn't the check's zero, they were 0.20 V off. The measured values were interpolated or scaled from other doses, and the other elements and quantities are unchecked at this one. Measured with La alone, in other stacks: −55 mV for each 10¹⁴/cm² (Suarez-Segovia et al., IEEE Electron Device Letters), and −0.35 V from a cap of unknown dose (Sato et al., VLSI Symposium 2008).", "limits": "There is no silicon channel, gate metal or fixed charge, and the layer was put at the interface by hand. The potentials have no explicit long-range electrostatics. PET-MAD's energies favour large dipoles more than r²SCAN's do, so it probably exaggerates differences between layers. The slab's free faces can set its gap. The melt's height is fixed by an assumed volume for each oxide, which the added thickness mostly repeats.", "note": "This is one small glass. Its step scatters from glass to glass by 0.6 to 1.2 V, depending on the layer, so only the mean of many is a prediction. A state's shares are as the DFT code divides it among the atoms, and another division would give other shares.", "zero_of_the_shifts": "The blank only adds HfO₂ to HfO₂, which should shift nothing, yet its vacuum step lies 0.41 ± 0.05 V from that of the stack with no layer, for an unknown cause. So the zero of these shifts is unsure by about that much, and those from the blank were mostly more negative than the measured ones.", "threshold_shift_of_all_cells_V": {"mean": -0.911, "standard_error": 0.063, "cells": 128, "mean_from_the_stack_with_no_layer": -0.501}, "r2SCAN": {"vacuum_step_hafnia_less_silica_eV": -0.072, "slab_gap_eV": 3.42, "highest_filled_state_shares": {"O": 0.93, "Si": 0.0, "Hf": 0.01, "La": 0.06}, "lowest_empty_state_shares": {"O": 0.48, "Si": 0.04, "Hf": 0.02, "La": 0.47}, "threshold_shift_V": -1.802, "largest_force_left_eV_per_angstrom": 0.558, "dopants": {"La": {"effective_coordination_number": 5.66, "oxygen_bond_angstrom": 2.441, "share_of_its_oxygens_on_Si": 0.34, "share_of_its_oxygens_on_Hf": 0.61}}, "Si_O_Si_bridges": 42, "oxygens_on_one_Si": 12, "O_O_bonds": 0}, "structure_from_the_learned_potentials": {"cell_angstrom": [10.5, 10.5, 31.0], "elements": "O O O O Si O O Si O Si O Si O O O O O Si Si O O Si Si Si O Si O O O Si O O O Si Si O O O Si O Si O O Si O Si O O Si O O O O O Si O O O O O O Si O Si Si O O O Si O O Si O O Hf O O O O O Hf O Hf Hf O O O Hf Hf O Hf Hf O O Hf Hf O O O O O O O O O Hf O O Hf Hf O O O O O O O Hf O O O Hf Hf Hf O Hf Hf O O O Hf O O O Hf O O O Hf O Hf O Hf O La La O O La La O O O O O La O La O O La La O O O La O O O La O O La La", "tags": "111010101100111010101010011111110101000001110000000000011001110011110001112212122212112122222111111122121221212212112121112111222212211221112122111111111111111111111111111111", "positions_angstrom": [[2.061, 4.785, 14.138], [7.504, 7.888, 10.025], [9.934, 2.22, 12.142], [5.884, 2.443, 5.618], [5.16, 7.704, 13.831], [0.564, 1.267, 5.533], [1.654, 5.274, 16.725], [8.22, 1.629, 8.418], [9.004, 6.04, 9.328], [4.171, 5.104, 10.41], [4.979, 0.571, 7.383], [3.121, 4.092, 7.8], [5.831, 7.918, 12.311], [0.313, 9.102, 9.866], [8.396, 8.046, 12.417], [8.508, 2.124, 5.378], [0.348, 8.774, 12.842], [9.2, 8.319, 5.995], [1.358, 8.127, 9.151], [8.0, 7.351, 5.389], [5.634, 1.092, 9.872], [5.835, 0.018, 8.636], [7.154, 7.266, 11.578], [1.862, 1.843, 8.895], [3.276, 1.653, 5.749], [4.323, 7.796, 9.181], [8.6, 2.105, 9.94], [3.173, 4.908, 9.177], [10.206, 6.31, 11.821], [3.482, 5.183, 13.449], [10.432, 4.196, 10.327], [1.027, 6.561, 9.55], [7.012, 6.582, 7.666], [10.297, 5.819, 10.271], [3.934, 6.487, 6.287], [2.905, 8.353, 9.705], [9.583, 1.3, 7.614], [5.411, 6.386, 5.593], [4.66, 1.943, 6.567], [0.157, 7.94, 5.346], [6.974, 6.236, 6.065], [9.83, 7.026, 14.47], [3.138, 1.902, 9.895], [10.038, 2.681, 10.625], [1.915, 0.639, 7.803], [9.534, 1.0, 6.011], [1.792, 3.168, 7.932], [2.84, 7.321, 5.428], [8.152, 7.243, 8.626], [7.395, 0.229, 8.23], [2.162, 9.77, 5.542], [4.149, 7.168, 7.729], [7.429, 4.682, 5.746], [3.195, 5.057, 6.512], [1.643, 8.293, 5.925], [4.668, 1.911, 12.208], [4.883, 6.554, 10.128], [9.048, 9.944, 5.744], [7.467, 2.858, 7.66], [6.336, 7.089, 14.78], [5.085, 3.715, 10.438], [1.174, 4.355, 15.494], [4.41, 3.12, 7.657], [1.981, 0.748, 6.158], [4.571, 2.092, 10.619], [0.615, 1.69, 9.908], [5.367, 9.046, 9.054], [3.383, 5.126, 11.822], [7.337, 3.072, 6.052], [9.196, 7.953, 7.598], [1.437, 8.235, 7.522], [9.894, 7.464, 12.937], [6.681, 4.111, 17.102], [7.66, 9.017, 17.181], [2.266, 0.48, 25.226], [0.513, 6.879, 25.651], [5.742, 6.409, 18.721], [2.269, 9.727, 23.642], [0.473, 8.74, 21.966], [5.767, 9.734, 23.639], [9.265, 0.481, 25.224], [5.766, 7.207, 23.84], [7.427, 7.847, 18.746], [5.766, 0.484, 25.223], [5.745, 3.787, 19.785], [3.166, 7.76, 16.846], [5.766, 1.957, 23.833], [2.072, 1.917, 17.643], [7.517, 8.321, 24.122], [7.517, 4.438, 25.596], [5.766, 5.733, 25.227], [0.518, 3.066, 24.124], [4.017, 4.438, 25.599], [4.763, 9.168, 14.375], [5.794, 4.644, 21.64], [4.235, 7.245, 20.081], [3.732, 2.934, 16.972], [4.282, 5.93, 21.524], [5.741, 8.725, 19.683], [3.015, 5.801, 19.188], [0.516, 4.436, 25.596], [9.267, 7.202, 23.83], [9.387, 4.334, 19.647], [7.519, 6.881, 25.649], [7.512, 0.368, 21.05], [7.517, 3.071, 24.122], [2.266, 7.199, 23.836], [10.15, 10.229, 15.428], [4.015, 8.319, 24.126], [9.255, 9.601, 21.438], [7.516, 9.688, 25.597], [0.515, 9.686, 25.593], [4.149, 8.538, 21.883], [2.266, 1.949, 23.835], [4.225, 3.287, 22.007], [7.934, 2.468, 18.974], [4.014, 6.879, 25.654], [6.307, 1.851, 20.412], [9.267, 1.952, 23.835], [7.509, 5.676, 20.845], [1.375, 3.063, 19.214], [10.064, 2.348, 19.744], [4.016, 3.07, 24.124], [6.596, 2.068, 17.136], [7.57, 8.457, 22.042], [5.898, 9.583, 21.575], [2.266, 5.73, 25.228], [5.766, 4.485, 23.641], [4.015, 1.629, 25.65], [4.017, 9.688, 25.6], [9.523, 10.106, 17.257], [7.515, 1.631, 25.648], [9.264, 9.73, 23.639], [7.307, 3.156, 21.927], [9.443, 5.01, 21.553], [9.267, 4.479, 23.638], [0.516, 1.628, 25.654], [0.157, 3.332, 21.745], [7.461, 4.629, 18.947], [9.028, 8.68, 19.607], [9.266, 5.732, 25.222], [2.605, 0.308, 16.22], [0.517, 8.316, 24.122], [2.268, 4.478, 23.643], [6.623, 3.536, 12.58], [3.716, 1.864, 14.72], [3.817, 6.737, 13.839], [4.624, 4.175, 13.996], [0.948, 6.905, 18.784], [4.115, 9.759, 17.709], [10.09, 4.359, 15.249], [10.489, 1.225, 18.021], [7.696, 3.523, 14.436], [2.792, 0.633, 18.943], [1.437, 2.719, 15.637], [1.523, 8.62, 15.366], [0.297, 8.554, 17.33], [2.362, 4.349, 21.111], [7.166, 5.682, 11.822], [0.488, 6.032, 21.042], [2.293, 10.174, 21.179], [7.065, 9.845, 14.793], [5.57, 1.051, 15.715], [10.391, 0.678, 20.808], [2.69, 8.437, 19.602], [8.133, 5.624, 15.49], [4.83, 0.701, 21.145], [8.146, 0.502, 13.268], [5.754, 1.056, 18.576], [9.562, 2.03, 14.582], [8.162, 1.103, 16.395], [8.334, 6.231, 17.933], [4.076, 5.395, 17.141], [9.595, 10.172, 11.473]]}, "structure_after_r2SCAN": {"cell_angstrom": [10.5, 10.5, 31.0], "elements": "O O O O Si O O Si O Si O Si O O O O O Si Si O O Si Si Si O Si O O O Si O O O Si Si O O O Si O Si O O Si O Si O O Si O O O O O Si O O O O O O Si O Si Si O O O Si O O Si O O Hf O O O O O Hf O Hf Hf O O O Hf Hf O Hf Hf O O Hf Hf O O O O O O O O O Hf O O Hf Hf O O O O O O O Hf O O O Hf Hf Hf O Hf Hf O O O Hf O O O Hf O O O Hf O Hf O Hf O La La O O La La O O O O O La O La O O La La O O O La O O O La O O La La", "tags": "111010101100111010101010011111110101000001110000000000011001110011110001112212122212112122222111111122121221212212112121112111222212211221112122111111111111111111111111111111", "positions_angstrom": [[1.836, 5.146, 13.811], [7.532, 7.867, 10.013], [9.999, 2.501, 12.08], [5.884, 2.443, 5.618], [5.188, 7.706, 13.77], [0.564, 1.267, 5.533], [2.047, 5.247, 16.447], [8.22, 1.629, 8.418], [9.018, 6.014, 9.258], [4.223, 5.123, 10.352], [4.979, 0.571, 7.383], [3.121, 4.092, 7.8], [6.112, 7.98, 12.384], [0.298, 9.138, 9.783], [8.668, 8.051, 12.306], [8.508, 2.124, 5.378], [0.721, 8.541, 12.584], [9.2, 8.319, 5.995], [1.372, 8.159, 9.138], [8.0, 7.351, 5.389], [5.649, 1.134, 9.821], [5.835, 0.018, 8.636], [7.35, 7.265, 11.581], [1.862, 1.843, 8.895], [3.276, 1.653, 5.749], [4.324, 7.81, 9.18], [8.629, 2.168, 9.912], [3.205, 4.943, 9.135], [10.281, 6.122, 11.7], [3.364, 5.354, 13.29], [10.553, 4.164, 10.009], [1.063, 6.587, 9.462], [7.012, 6.582, 7.666], [10.356, 5.776, 10.124], [3.934, 6.487, 6.287], [2.914, 8.401, 9.694], [9.583, 1.3, 7.614], [5.411, 6.386, 5.593], [4.66, 1.943, 6.567], [0.157, 7.94, 5.346], [6.974, 6.236, 6.065], [10.03, 6.952, 14.295], [3.143, 1.941, 9.908], [10.106, 2.734, 10.526], [1.915, 0.639, 7.803], [9.534, 1.0, 6.011], [1.792, 3.168, 7.932], [2.84, 7.321, 5.428], [8.152, 7.243, 8.626], [7.395, 0.229, 8.23], [2.162, 9.77, 5.542], [4.149, 7.168, 7.729], [7.429, 4.682, 5.746], [3.195, 5.057, 6.512], [1.643, 8.293, 5.925], [4.836, 2.008, 12.11], [4.894, 6.598, 10.145], [9.048, 9.944, 5.744], [7.467, 2.858, 7.66], [6.062, 6.816, 14.819], [5.171, 3.765, 10.308], [1.326, 4.465, 15.256], [4.41, 3.12, 7.657], [1.981, 0.748, 6.158], [4.624, 2.179, 10.539], [0.632, 1.629, 9.915], [5.379, 9.05, 9.05], [3.35, 5.036, 11.688], [7.337, 3.072, 6.052], [9.196, 7.953, 7.598], [1.437, 8.235, 7.522], [10.146, 7.346, 12.771], [6.954, 4.161, 16.656], [7.945, 8.905, 16.548], [2.719, 0.473, 24.645], [0.966, 6.871, 25.069], [6.134, 6.455, 18.237], [2.722, 9.719, 23.06], [0.819, 8.74, 21.343], [6.22, 9.727, 23.057], [9.718, 0.474, 24.643], [6.219, 7.2, 23.258], [7.764, 7.869, 18.203], [6.219, 0.476, 24.641], [6.171, 3.888, 19.291], [3.418, 7.74, 16.389], [6.219, 1.95, 23.251], [2.389, 1.915, 17.198], [7.97, 8.313, 23.541], [7.97, 4.431, 25.014], [6.219, 5.726, 24.646], [0.971, 3.059, 23.543], [4.47, 4.43, 25.017], [4.872, 9.191, 14.302], [6.307, 4.8, 21.1], [4.634, 7.247, 19.57], [4.107, 2.889, 16.64], [4.7, 5.926, 21.031], [6.1, 8.788, 19.1], [3.478, 5.785, 18.701], [0.969, 4.429, 25.014], [9.72, 7.195, 23.248], [9.832, 4.355, 19.132], [7.972, 6.873, 25.068], [7.796, 0.486, 20.64], [7.97, 3.063, 23.54], [2.719, 7.192, 23.254], [10.28, 10.266, 14.85], [4.468, 8.311, 23.544], [9.637, 9.677, 20.869], [7.97, 9.681, 25.016], [0.968, 9.678, 25.011], [4.58, 8.498, 21.348], [2.719, 1.942, 23.253], [4.837, 3.219, 21.368], [8.293, 2.528, 18.45], [4.467, 6.872, 25.073], [6.467, 1.958, 20.143], [9.72, 1.945, 23.253], [7.994, 5.751, 20.312], [1.713, 3.046, 18.723], [10.383, 2.354, 19.197], [4.469, 3.062, 23.542], [6.824, 2.113, 16.835], [8.001, 8.465, 21.43], [6.304, 9.594, 20.999], [2.719, 5.722, 24.646], [6.219, 4.478, 23.059], [4.468, 1.622, 25.069], [4.47, 9.68, 25.018], [9.785, 10.038, 16.817], [7.968, 1.624, 25.066], [9.717, 9.722, 23.058], [7.764, 3.235, 21.394], [9.96, 5.037, 21.011], [9.72, 4.472, 23.056], [0.969, 1.62, 25.072], [0.634, 3.363, 21.239], [7.907, 4.638, 18.454], [9.301, 9.035, 18.881], [9.719, 5.725, 24.64], [2.83, 0.354, 15.729], [0.97, 8.308, 23.54], [2.721, 4.471, 23.061], [7.148, 3.257, 12.163], [4.003, 1.942, 14.395], [3.737, 6.963, 13.409], [4.408, 4.414, 14.077], [1.464, 6.902, 18.147], [4.474, 9.76, 17.185], [10.21, 4.352, 15.388], [10.764, 1.258, 17.437], [7.866, 3.489, 14.084], [3.115, 0.612, 18.435], [1.745, 2.851, 15.18], [1.933, 8.709, 14.879], [0.676, 8.645, 16.803], [2.826, 4.324, 20.53], [7.355, 5.686, 11.838], [1.004, 6.017, 20.463], [2.701, 10.154, 20.638], [7.232, 9.945, 14.41], [5.832, 1.039, 15.402], [10.765, 0.738, 20.292], [3.12, 8.444, 19.065], [8.208, 5.649, 15.094], [5.079, 0.642, 20.753], [8.134, 0.682, 12.777], [6.015, 1.14, 18.282], [9.817, 2.13, 14.541], [8.354, 1.05, 16.062], [8.705, 6.259, 17.434], [4.578, 5.37, 16.615], [9.929, 10.214, 11.605]]}, "run_times": ["melt and quench of 2 cells with the learned potential PET-MAD, 64 runs (174 atoms): 2,395 to 6,739 s each on 4 vCPUs (AMD EPYC, Intel Xeon).", "r²SCAN relaxation, 128 runs (174 atoms): 139 to 1,175 s each on 16 vCPUs (AMD EPYC, Intel Xeon).", "HSE06 single point, 4 runs (174 atoms): 492 to 1,382 s each on 16 vCPUs (AMD EPYC, Intel Xeon)."]}